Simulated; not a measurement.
{"formula": "NpB6", "space_group": "Pm-3m", "property": "altermagnetism and spin splitting", "method": {"name": "r²SCAN", "program": "dft", "known_error": "Its classing of a given order agreed with a second analysis for all 137 antiferromagnets in our tests, so it is as sure as the calculated order and structure."}, "notes": ["These values belong to the calculated collinear order, which may well not be the real one, and another order would have others.", "The values leave out spin–orbit coupling.", "The remaining notes are on the crystal's structure and ground state.", "A partly filled 5f shell has several states in r²SCAN, and a calculation can end in one that is up to 0.1 eV per atom above the lowest, with another gap and another ranking of the magnetic orders. In our tests, r²SCAN's volumes for metals with moments on uranium, plutonium or americium ran from 6% too small to 15% too large.", "The moments on neptunium are the spins alone, without the orbital moment, which opposes the spin and is usually as large or larger. The real moments on neptunium, and their order, may be quite different, and in many such metals they vanish.", "DFT can miss strong correlation in the 5f bands of neptunium, so the real states at the Fermi level may be quite different.", "r²SCAN can give a metal moments that are too large, or that the real one lacks, and can choose the wrong order."], "caution": "The crystal's structure or ground state is in some doubt; see the notes after the results.", "values": {"is_altermagnet": false, "largest_spin_moment_within_a_sphere_μB": 3.79}, "structure": {"cell": {"a": 4.104}, "sites": [["Np", "1a", 0, 0, 0], ["B", "6f", 0.1987, 0.5, 0.5]], "relaxed_in": "r²SCAN", "starting_structure": "a calculated one from the Materials Project"}, "ground_state": {"method": "r²SCAN", "program": "dft", "energy_above_hull_meV_per_atom": 0, "magnetic_order": "antiferromagnetic", "kind_of_order_is_decided_in_this_method": false}, "notes_on_the_results": {"notes": ["In the calculated order, spins are opposed in 1/3 of the Np–Np pairs at 4.10 Å and in 2/3 at 5.80 Å. The real crystal's pattern can be another.", "It isn't an altermagnet, since a translation takes one spin's atoms to the other's, which makes the two spins' bands the same at every k-point. None of the orders that were searched is one.", "The remaining notes are on the crystal's structure and ground state.", "Its orders lie further apart than couplings of spins could put them, mostly by their fillings of the 5f orbitals, so the order is in doubt."]}}